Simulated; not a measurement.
{"formula": "Na2MgNpSe4", "space_group": "P2/m", "property": "band gap", "method": {"name": "HSE06, without phonons or spin–orbit coupling", "program": "dft", "known_error": "We have no test on such magnets, and in our tests on four magnetic dioxides of actinides HSE06 missed the measured gap by 0.3 eV on average."}, "notes": ["Whether the gap is direct is judged in the zone of the magnetic cell, which is twice as large as the crystal's primitive cell and folds its bands.", "Spin–orbit coupling, which is left out, splits a partly filled f shell, and may change this gap markedly.", "The remaining notes are on the crystal's structure and ground state.", "A partly filled 5f shell has several states in r²SCAN, and a calculation can end in one that is up to 0.1 eV per atom above the lowest, with another gap and another ranking of the magnetic orders.", "The ground state's moments on neptunium are the spins alone, without the orbital moments that spin–orbit coupling brings. The real moments on neptunium, and their order, may be quite different, or they may vanish.", "r²SCAN puts the filled 5f levels of neptunium too high and the empty ones too low, so the real gap may be much wider than r²SCAN's.", "r²SCAN can choose the wrong magnetic order, or give one to a crystal that really has none."], "structure": {"cell": {"a": 6.945, "b": 4.109, "c": 7.29, "beta": 108.64}, "sites": [["Na", "1a", 0, 0, 0], ["Na", "1e", 0.5, 0.5, 0], ["Mg", "1f", 0, 0.5, 0.5], ["Np", "1g", 0.5, 0, 0.5], ["Se", "2m", 0.2374, 0, 0.7204], ["Se", "2n", 0.2531, 0.5, 0.2693]], "relaxed_in": "r²SCAN", "starting_structure": "a calculated one from the Alexandria database"}, "values": {"band_gap_eV": 2.04, "gap_type": "indirect", "least_direct_gap_eV": 2.08, "band_gap_with_spin_orbit_eV": null}, "ground_state": {"method": "r²SCAN", "program": "dft", "energy_above_hull_meV_per_atom": 15, "band_gap_eV": 1.09, "band_gap_with_spin_orbit_eV": 1.03, "magnetic_order": "antiferromagnetic"}, "notes_on_the_results": {"notes": ["HSE06 with spin–orbit coupling isn't set up here for magnets. The change that the coupling makes in r²SCAN would leave a gap of 1.98 eV, but what it does to this partly filled shell there needn't hold in HSE06."]}, "run_times": {"this_property": ["HSE06 single point with band energies, 2 runs (16 atoms, 18 k-points, bands at 9 k-points, spin-polarised): 13 to 16 min each on 16 vCPUs (Intel Xeon).", "PBEsol+U single point, 2 runs (16 atoms, 8 k-points, spin-polarised): 15 s to 2.5 min each on 4 vCPUs (Intel Xeon).", "PBEsol+U search for the lowest filling of the orbitals (16 atoms, 8 k-points, spin-polarised, light settings): 2.7 min on 4 vCPUs (Intel Xeon).", "Together these used 7.9 vCPU-hours."]}}